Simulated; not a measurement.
{"film": "amorphous In–Mg–Zn oxide (In:Mg:Zn = 3:1:2)", "defect": "an oxygen vacancy", "series": "Oxygen vacancies in amorphous In–Mg–Zn oxide (In:Mg:Zn = 3:1:2), from site to site", "method": "Plane-wave PAW DFT in our DFT code, at the one k-point (¼, ¼, ¼) and at the film's own fixed lattice. r²SCAN found the structures, with the middle of a smooth cutoff at 330 eV in the searches and then at 540 eV. HSE06, DD-PBE0 and HISS are single points at those structures, at 510 eV. DD-PBE0 has 1/ε∞ = 0.265 of exact exchange, by the film's calculated ε∞, and HISS is a double range-separated hybrid. An even number of electrons was relaxed without spin, and then tested for a lower magnetic state in r²SCAN, but in the hybrids only at saddles with a narrow gap. \"HSE06, relaxed\" is no single point, but has each structure converged again in HSE06. At each charge DFT relaxed starting structures about the site, and for a full shell that stayed there a learned potential proposed more. The lowest form at the site was taken, which needn't be the lowest in the cell. Where hops were searched, it then settled, step by step, into any lower minimum that it reaches with its electrons kept, either over less than 0.2 eV or, if that minimum is no hop away, by a way no higher than its lowest hop. Values are for the settled form unless they say otherwise. A vacancy lies at that O site of the perfect film which is left over when all O are matched to those by the least movement, so it can move while trapped electrons stay on some of the same metals. An ionised one often settles at another site, and its main level then includes that move. Annealing, which wasn't done, would let an ionised one find lower sites and the glass close up further about it, and so raise its levels. Where no other start held two electrons, some moved metals or an O by 1 to 3 Å to make room for them, and how fast such a form arises is unknown. A formation energy has the Fermi level at the conduction edge, counts O from ½O₂ and H from ½H₂ at rest, and has Kumagai and Oba's correction for a charge's images. A level (q/q′) is the Fermi level at which those charges tie. Levels are counted from the same method's conduction edge in the perfect cell, with its atoms at rest, so a negative one is in the gap and a positive one in the band. That edge is at Γ, from a 2×2×2 mesh. Electrons that spread over more than a quarter of the atoms are the band's, and give no value. Atoms' shares and charges, lengths and harmonic wavenumbers are r²SCAN's. A free energy adds the ideal gas and three modes for each atom that comes or goes, and no other change in the film's vibrations or edges. To see whether the glass itself had relaxed, each full shell's form was undone, with any missing O put back in the best of up to 25 holes. A form one hop away wasn't, and may include such a gain. It's the end of one of the lowest few hops, and others may end lower. A metal counts as bonded to O and to H within 2.65 and 2.45 Å for In, 2.65 and 2.45 Å for Mg and 2.5 and 2.25 Å for Zn. A bond to O is broken or made if it passes that by 0.15 Å on both sides. Coordinates are in Å from the O, the vacant site, the H or the middle of two H.", "film's_making": "The film is modelled by 6 cubic and periodic cells of 162 atoms, with no surface and no hydrogen of their own. They're fully oxidised (In at +3, Mg at +2, Zn at +2), so no cation dopes them, and they have no carriers. A learned potential cooled each from a melt, at 30 K/ps from 1,900 to 700 K, at no pressure. Its cations began mixed at random, and cells so small can't show whether they would separate. 1 more of this film's cells was dropped for beginning to crystallise. r²SCAN relaxed the cells to zero pressure, though a cube keeps a shear stress, mostly of 1 to 2 GPa, and aged them: it put a vacancy (neutral, and +2) or a proton at each O, or a hydride beside each metal atom, relaxed, undid that and relaxed again, and kept forms that were over 0.04 eV lower with no O–O or metal–metal bond. A wider search can still find lower ones. A sputtered or ALD film isn't made so, and its structure may differ.", "known_errors": "A random sample of defects was repeated, across some tens of amorphous oxides of In or Sn with various other cations. At the same structures, 34 r²SCAN levels differed in VASP by 0.03 eV, and 70 formation energies by 0.05 (root mean squares; 2 and 4% of the gap). From each method's conduction edge, 136 levels lay on average 0.53 eV higher in r²SCAN than in the RPA with G₀W₀'s edge, and 0.38 higher in HSE06 (20 and 14% of G₀W₀'s gap). DD-PBE0's and HISS's differed from the RPA's by 2 and 4% of it (root mean squares), though their gaps are 19 and 23% wider. None of those was a one-electron level, or that of a hydroxyl's own search. The following tests are of the same methods in amorphous In–Ga–Zn oxides, and not in this film. At 34 sites r²SCAN's search was repeated with twice the effort and another seed. Of their 60 forms, 49 kept their energy within 0.05 eV. Seven came out lower, by up to 0.4 eV (about 30% of r²SCAN's gap), and four higher, by up to 0.75. Forms in five compositions were relaxed again in cells eight times as large, in r²SCAN at the lower cutoff and with no new search. Some bare vacancies then gave their electrons to the band, and fell by 0.4 to 1.5 eV (30% of r²SCAN's gap or more), so the small cell can hold forms that a film wouldn't. They were all three neutral ones whose filled level lay within 0.3 eV of the conduction edge, three of 13 from there to 0.7, and seven of nine at +1 within 0.6, but none of 13 deeper forms. With electrons kept at the defect, 39 levels moved by 0.05 eV (root mean square; 4% of that gap), and 81 formation energies by 0.06, but 20 others, in which more than five atoms move over 0.5 Å, by 0.18 (15%). Where the ionised vacancy barely stays at its site, how far it settles depends on the search. ", "lab_check": "Nothing that this method gives for defects in this film has been checked against measurements. Against six measured amorphous oxides with Sn or Mg, HSE06's gaps were on average 31% too narrow, and HISS's and DD-PBE0's 12 and 15% off (root mean squares). What follows is of the same method in oxides of In, Ga and Zn alone. We found no measured thermodynamic level or formation energy of this defect in an amorphous film, so those and their trends with composition are unchecked. In crystalline ZnO, each method makes the vacancy deep, with no stable +1 charge, as is observed. Its filled level's depth there was 32% (1.0 eV) less than its absorption peak's energy in HSE06, which misses our bar of 0.8 eV, and 9 to 11% less in DD-PBE0 and HISS. With no bar set, 53 neutral vacancies' filled levels in amorphous InGaZnO₄ were compared with the mean optical depths of states in two sorts of transistor, which were put down to vacancies only by comparison with DFT. On average HSE06's were 17 and 31% too shallow, DD-PBE0's 36 and 13% too deep, and HISS's within 15%. HSE06's gap of amorphous InGaZnO₄ is 21% under measured ones, and DD-PBE0's and HISS's are 8 to 9% over.", "cell": {"atoms": "In36 Mg12 Zn24 O90", "side_Å": 12.83, "film's_density_g/cm³": 5.93}, "site": "cell 4, site 116 (InZn4), an O that was chosen at random, apart from its cell's others, but its defect then led to a lower form of the cell, in which it needn't be a typical one", "that_O_in_the_perfect_film": {"its_metals_(and_how_many_O_each_has)": "Zn at 2.01 Å (4 O), Zn at 2.06 Å (4 O), Zn at 2.08 Å (4 O), Zn at 2.21 Å (4 O), In at 2.33 Å (6 O)", "electron's_potential_energy_over_the_mean_at_O_eV": 0.26}, "cell's_gap_eV": {"r²SCAN": 1.07, "HSE06": 2.1, "HISS": 2.98, "HSE06, relaxed": 2.19}, "calculated_static_permittivity_in_the_correction": 13.3, "notes": ["Adding this defect and undoing it lowered the cell by 1.84 eV in r²SCAN, so the search began again from the lower cell, in which the chosen O may have moved, and all values are counted from that.", "At charge +1, in r²SCAN, the highest filled level lies over the conduction edge or within 0.6 eV of it, so in a larger cell the band may take its electrons.", "At charge +1, the program warns of unconfirmed_state in HSE06, DD-PBE0, HISS and relaxed HSE06.", "HSE06's relaxation of the perfect film moved an atom by 0.8 Å, so its formation energies may include a change of the film's own."], "note_on_the_runs": "A run of rough relaxations has up to four, with the time of all and the steps of the longest.", "run_times": ["rough r²SCAN relaxations of a search, in our DFT code, 133 runs (161 to 162 atoms): 68 to 3,395 s each on 4 vCPUs (AMD EPYC, Intel Xeon).", "relaxations with a learned potential, and not DFT, 8 runs (161 atoms): 3 to 8 s each on one shared H100.", "r²SCAN relaxation and single point, in our DFT code, 9 runs (161 to 162 atoms): 146 to 989 s each on 8 vCPUs (AMD EPYC, Intel Xeon).", "single points in HSE06, DD-PBE0, HISS, with the search for lower states, in our DFT code, 3 runs (161 to 162 atoms): 878 to 1,149 s each on 16 vCPUs (Intel Xeon).", "HSE06 relaxation and single point, in our DFT code, 4 runs (161 to 162 atoms): 601 to 1,949 s each on 16 vCPUs (AMD EPYC, Intel Xeon).", "single points in HSE06, DD-PBE0, HISS, with the search for lower states, in our DFT code (161 atoms): 195 s on one H100.", "the molecule O₂ in each method, in our DFT code (2 atoms): 48 s on one H200.", "r²SCAN force constants by finite differences, in our DFT code (162 atoms): 453 s on 8 vCPUs (Intel Xeon).", "single points in r²SCAN, HSE06, DD-PBE0, HISS, with the search for lower states, in our DFT code (162 atoms): 2,370 s on 32 vCPUs (AMD EPYC).", "single points in HSE06, with the search for lower states, in our DFT code (162 atoms): 39 s on one H100."]}